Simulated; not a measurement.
{"film": "amorphous Si₄O₅N₂", "guest": "Ru", "charge": "+1", "method": "Plane-wave PAW DFT in our DFT code, at Γ, in fixed periodic cells with one added atom of the guest. Many starts were proposed by a learned potential, and r²SCAN found every structure here, with a cutoff of 330 eV, coarse grids and a held total spin. Energies are single points at those structures, with a free spin and the program's search for lower electronic states, in r²SCAN, r²SCAN+rVV10 and PBEsol at 570 eV, and in HSE06 and DD-PBE0 at 510 eV. (The cutoffs are smooth, and the program's warnings quote their upper ends, 10% higher.) Another method may prefer another site, spin or path than r²SCAN's. DD-PBE0 is PBE0 with 1/ε∞ of exact exchange, here 0.39. A full shell with a wide gap was tested for a magnetic state only in r²SCAN. There is no spin–orbit coupling, and no thermal or zero-point term. A cell's highest filled and lowest empty Kohn–Sham levels are given where they lie at the guest, shifted for its images, which can put them outside the gap.", "cells": "The film is modelled by 6 periodic cells, with no surface, which were chosen from 32 for a low energy, a wide gap and few dangling bonds. First learned NEP potentials quenched them from the melt at a median rate of about 4 K/ps and a chosen density, with springs against gas molecules, and the learned PET-MAD-S 1.6 annealed those. r²SCAN, in an earlier build of our DFT code, then aged each by keeping whichever of over 100 local disturbances lowered it, and r²SCAN+rVV10 relaxed it to zero stress. This record uses 2 of them.", "check_against_measurements": "This film and charge haven't been checked. In the method's main check, which it missed, singly charged ions' barriers in SiO₂ and As₂Se₃ were about a quarter too low. Six looser comparisons were from 56% too low to 31% too high, and four disputed or doubtful measurements were missed by factors of 2 to 9.", "known_errors": "Cells' barriers scatter by a median 21% of their mean. A missed chain leaves a barrier too high, and a missed site too low. Searched twice as hard from another seed, 11 barriers under 2.8 eV moved by a mean of 7% (37% at worst). Higher ones are usually too high: 11 moved by a mean of 12% (39% at worst), mostly downwards. The RPA, at r²SCAN's structures, differed from 113 full shells' barriers by a mean of 4%, and VASP's r²SCAN from 14 barriers by 1%. In cells four times as large, 9 barriers at charge +1 moved by a mean of 1.4%, and 3 other saddles weren't found again. Real films have rarer and deeper traps, and other defects, than a few small cells do.", "film_alone": {"atoms_in_a_cell": {"N": 20, "O": 50, "Si": 40}, "density_g_per_cm3": 2.5, "r²SCAN_permittivity_at_Γ_as_a_median_of_three_cells": {"static": 4.71, "optical": 2.55}, "gap_at_Γ_eV": {"r²SCAN": 4.7, "r²SCAN+rVV10": 4.6, "PBEsol": 4.09, "HSE06": 5.65, "DD-PBE0": 7.7}}, "definitions": "A cell's barrier is the highest top on the lowest chain of hops found that takes the guest from its lowest site to a site at least 10 Å away, and counts from the lowest site. The search, in r²SCAN, pulled the guest from the low sites in many directions, ran elastic bands between some of them, converged the saddles that mattered, and relaxed to both sides of each. The other methods were run only at the first site and r²SCAN's one or two highest tops, so they can miss their own highest. It's that atom's own barrier, with no field and no other defect. The charge is the whole cell's, and the barrier has no correction for its images. The film's strain energy is that of its atoms as they stand, with the guest taken away, over the untouched film. Its lasting change compares the last site with the first, each emptied and relaxed. Two of the film's atoms count as bonded up to 0.33 Å over their covalent radii's sum, unless both are Si, Ge, B or P and they share two or more N, O or C neighbours. A bond is listed as broken or made only if their distance also changes by over 0.5 Å, and a metal's contacts with metals, Si or Ge aren't listed.", "this_charge's_mean_energy_over_the_stablest_at_mid-gap_eV": {"r²SCAN": 0.62, "HSE06": 0.35}, "mean_barrier_eV": {"r²SCAN": 2.13, "r²SCAN+rVV10": 2.15, "PBEsol": 2.35, "HSE06": 1.9, "DD-PBE0": 1.74}, "methods_spread_percent_of_r²SCAN's": 29, "methods_agree_on_the_cells'_order": true, "rates": {"about": "log₁₀ of the rate a second of such a move, from each method's mean barrier, with an assumed prefactor of 10¹³ a second, no field, and the film and the charge unchanged. An error of 0.2 eV is 1.5 powers of ten at 400 °C.", "100 °C": {"r²SCAN": -15.8, "r²SCAN+rVV10": -16.0, "PBEsol": -18.7, "HSE06": -12.7, "DD-PBE0": -10.5, "r²SCAN's_slowest_and_fastest_cells": [-24.1, -7.6]}, "400 °C": {"r²SCAN": -2.9, "r²SCAN+rVV10": -3.1, "PBEsol": -4.6, "HSE06": -1.2, "DD-PBE0": 0.0, "r²SCAN's_slowest_and_fastest_cells": [-7.5, 1.6]}}, "by_cell": {"cell 1": {"search": "250 pulls and 14 bands met 46 sites and 12 converged saddles, in 6,520 force calls, of which the last 3,857 gained little or nothing.", "barrier_eV": {"r²SCAN": 1.52, "r²SCAN+rVV10": 1.58, "PBEsol": 1.98, "HSE06": 1.29, "DD-PBE0": 1.11}, "r²SCAN": {"lowest_site": {"film's_bonds_changed": {"broken": {"Si–N": 1}, "made": {"Si–O": 1}}, "neighbours_Å": "N 2.12, N 2.29, Si 2.51, N 2.56", "guest's_Bader_charge_e": 0.65, "cell's_moment_μB": 3.0, "guest's_Hirshfeld_moment_μB": 2.66, "highest_filled_level": {"over_the_film's_valence_edge_eV": 1.22, "share_on_the_guest": 0.75}, "lowest_empty_level": {"over_the_film's_valence_edge_eV": 2.73, "share_on_the_guest": 0.84}, "film's_strain_energy_eV": 1.41, "atoms_within_3.6_Å_of_the_guest_xyz": "N -0.40 -1.47 1.48; N -0.67 1.38 -1.71; Si -0.20 -0.20 -2.50; N 0.54 -1.65 -1.88; O -2.21 1.55 0.36; Si -2.35 1.57 -1.27; Si -1.49 -2.62 0.92; O 0.27 0.29 3.30; Si -0.31 -1.21 3.16"}, "highest_top": {"distance_from_the_lowest_site_Å": 5.2, "film's_bonds_changed_since_then": {"broken": {"Si–O": 1}, "made": {"Si–N": 1}}, "neighbours_Å": "O 2.35, O 2.36", "guest's_Bader_charge_e": 0.82, "cell's_moment_μB": 3.0, "guest's_Hirshfeld_moment_μB": 2.83, "highest_filled_level": {"over_the_film's_valence_edge_eV": 0.68, "share_on_the_guest": 0.92}, "lowest_empty_level": {"over_the_film's_valence_edge_eV": 2.36, "share_on_the_guest": 0.92}, "film's_strain_energy_eV": 0.32, "atoms_within_3.6_Å_of_the_guest_xyz": "O 1.60 1.40 1.01; O -1.01 1.01 -1.88; O 0.77 -0.28 2.80; Si 1.63 2.52 -0.20; N 1.69 1.79 -1.77; Si 0.03 2.34 -2.03; Si 1.57 1.13 2.64; N 0.09 3.24 -0.54; O 3.23 -1.20 -0.86"}, "hops": [{"top_eV": 1.52, "neighbours_at_the_top_Å": "O 2.35, O 2.36", "next_site_eV": 1.07, "neighbours_there_Å": "N 2.30, O 2.31, O 2.59", "guest_moves_Å": 6.3, "film's_largest_move_Å": 0.7, "lesser_sites_passed": 4}, {"top_eV": 1.46, "neighbours_at_the_top_Å": "O 2.29, O 2.43, O 2.58", "next_site_eV": 1.27, "neighbours_there_Å": "O 2.33, O 2.44, O 2.46, O 2.66", "guest_moves_Å": 3.0, "film's_largest_move_Å": 0.1, "lesser_sites_passed": 2}, {"top_eV": 1.44, "neighbours_at_the_top_Å": "O 2.23, O 2.50, O 2.55, Si 2.68, O 2.68", "next_site_eV": 0.9, "neighbours_there_Å": "N 2.35, O 2.36, O 2.43, O 2.60", "guest_moves_Å": 3.6, "film's_largest_move_Å": 0.2, "lesser_sites_passed": 2}], "film's_bonds_changed_at_the_end": {"broken": {"Si–O": 1}, "made": {"Si–N": 1}}, "lasting_change_in_the_film_eV": 0.0}}, "cell 2": {"search": "11 paths that a learned potential proposed, 777 pulls (46 of them drawing together atoms of the film that had lost a bond) and 27 bands met 92 sites and 43 converged saddles, in 18,731 force calls, of which the last 7,316 gained little or nothing.", "barrier_eV": {"r²SCAN": 2.74, "r²SCAN+rVV10": 2.72, "PBEsol": 2.71, "HSE06": 2.51, "DD-PBE0": 2.36}, "r²SCAN": {"lowest_site": {"film's_bonds_changed": {"broken": {"Si–N": 3, "Si–O": 1}, "made": {"Si–N": 1, "Si–O": 2}}, "neighbours_Å": "N 1.93, N 2.11, Si 2.36", "guest's_Bader_charge_e": 0.58, "cell's_moment_μB": 3.0, "guest's_Hirshfeld_moment_μB": 2.42, "highest_filled_level": {"over_the_film's_valence_edge_eV": -0.34, "share_on_the_guest": 0.38}, "lowest_empty_level": {"over_the_film's_valence_edge_eV": 1.13, "share_on_the_guest": 0.8}, "film's_strain_energy_eV": 3.58, "atoms_within_3.6_Å_of_the_guest_xyz": "N 1.31 -1.42 0.04; N -1.82 1.07 -0.08; Si 1.44 1.09 1.51; O 0.24 1.26 2.59; Si -2.44 1.06 -1.65; O 1.25 0.78 -2.80; N 0.28 2.84 -1.45; Si 2.17 -1.89 -1.41; O 2.54 0.18 2.29; Si -2.95 1.40 1.18; O -1.19 -1.63 -2.82; O -1.39 1.44 -2.84; Si 0.16 2.00 -2.90; N 2.15 2.62 1.01; Si 2.09 -2.78 0.87"}, "highest_top": {"distance_from_the_lowest_site_Å": 3.8, "film's_bonds_changed_since_then": {"broken": {"Si–N": 1, "Si–O": 2}, "made": {"Si–N": 3, "Si–O": 1}}, "neighbours_Å": "O 2.33, O 2.34, N 2.47, N 2.56, N 2.61, Si 2.80", "guest's_Bader_charge_e": 0.71, "cell's_moment_μB": 3.0, "guest's_Hirshfeld_moment_μB": 2.58, "highest_filled_level": {"over_the_film's_valence_edge_eV": 0.31, "share_on_the_guest": 0.73}, "lowest_empty_level": {"over_the_film's_valence_edge_eV": 1.66, "share_on_the_guest": 0.8}, "film's_strain_energy_eV": 0.54, "atoms_within_3.6_Å_of_the_guest_xyz": "O -2.21 -0.41 -0.63; O 1.45 1.43 1.15; N -0.23 -2.17 -1.15; N -1.35 -1.69 1.37; N 1.42 1.57 -1.52; Si -1.72 -1.95 -0.30; Si 1.13 2.48 -0.10; Si 1.52 -2.28 -0.56; O -0.42 2.78 0.27; O -1.20 1.23 -2.45; N 2.84 -0.91 -0.63; Si 0.12 -2.29 2.07; O 0.57 -0.99 2.91; Si 0.36 1.21 -2.87; Si 2.46 0.16 -1.98; O 1.26 -2.74 0.99; Si -2.52 0.42 -1.99; N 1.21 -0.26 -3.07"}, "hops": [{"top_eV": 1.46, "neighbours_at_the_top_Å": "N 2.05, N 2.15, O 2.21, Si 2.39, Si 2.45, N 2.65", "next_site_eV": 0.84, "neighbours_there_Å": "N 2.11, N 2.14, N 2.31, Si 2.31", "guest_moves_Å": 1.9, "film's_largest_move_Å": 1.4, "lesser_sites_passed": 2}, {"top_eV": 2.51, "neighbours_at_the_top_Å": "N 2.09, N 2.15, Si 2.28, N 2.35", "next_site_eV": 1.53, "neighbours_there_Å": "N 2.02, N 2.09, Si 2.29", "guest_moves_Å": 0.7, "film's_largest_move_Å": 1.7, "lesser_sites_passed": 1}, {"top_eV": 1.8, "neighbours_at_the_top_Å": "N 2.00, O 2.34, Si 2.35, N 2.61, O 2.71", "next_site_eV": 1.3, "neighbours_there_Å": "N 1.92, O 2.25, Si 2.37, O 2.44", "guest_moves_Å": 1.3, "film's_largest_move_Å": 0.9}, {"top_eV": 2.74, "neighbours_at_the_top_Å": "O 2.33, O 2.34, N 2.47, N 2.56, N 2.61, Si 2.80", "next_site_eV": 2.34, "neighbours_there_Å": "O 2.28, N 2.29, O 2.41, O 2.51, O 2.61", "guest_moves_Å": 3.1, "film's_largest_move_Å": 0.9, "lesser_sites_passed": 2}, {"top_eV": 2.67, "neighbours_at_the_top_Å": "O 2.19, O 2.32, N 2.38, O 2.43, Si 2.53", "next_site_eV": 1.88, "neighbours_there_Å": "N 2.27, O 2.34, O 2.48, N 2.64", "guest_moves_Å": 5.6, "film's_largest_move_Å": 0.2, "lesser_sites_passed": 3}, {"top_eV": 2.29, "neighbours_at_the_top_Å": "N 2.12, O 2.26, O 2.28, O 2.51", "next_site_eV": 1.99, "neighbours_there_Å": "N 1.90, O 2.11, Si 2.35, O 2.47", "guest_moves_Å": 1.8, "film's_largest_move_Å": 0.5}], "film's_bonds_changed_at_the_end": {"broken": {"Si–N": 2, "Si–O": 2}, "made": {"Si–N": 3, "Si–O": 1}}, "lasting_change_in_the_film_eV": -0.2}}}, "run_times": ["further relaxations at one charge, in r²SCAN at the searches' cutoff, in our DFT code, 2 runs (111 atoms): 2,735 to 5,060 s each on 16 vCPUs (AMD EPYC, AMD EPYC 9755).", "a stretch of the search for hops, in r²SCAN at the searches' cutoff, in our DFT code, 7 runs (111 atoms): 3 to 8,269 s each on 16 vCPUs (AMD EPYC, AMD EPYC 9755, Intel Xeon, Intel Xeon 6975P-C).", "a stretch of the search for hops, in r²SCAN at the searches' cutoff, in our DFT code, 3 runs (111 atoms): 696 to 2,494 s each on one H100.", "bands that could complete a lower chain, in r²SCAN at the searches' cutoff, in our DFT code, 2 runs (111 atoms): 82 to 102 s each on one H100.", "single points in r²SCAN, with the search for lower states, in our DFT code, 6 runs (110 to 111 atoms): 43 to 1,283 s each on 8 vCPUs (AMD EPYC, Intel Xeon).", "single points in r²SCAN, then r²SCAN+rVV10, then PBEsol, with the search for lower states, in our DFT code, 6 runs (111 atoms): 218 to 1,133 s each on 8 vCPUs (AMD EPYC, Intel Xeon).", "single points in HSE06, then DD-PBE0, with the search for lower states, in our DFT code, 6 runs (111 atoms): 37 to 68 s each on one H100.", "relaxations of the film with the guest taken out, in r²SCAN at the searches' cutoff, in our DFT code, 2 runs (110 atoms): 465 to 585 s each on 4 vCPUs (Intel Xeon).", "searches for saddles and their ends with a learned potential, and not DFT, 2 runs (111 atoms): 235 to 303 s each on one shared H100.", "saddles from proposed paths, in r²SCAN at the searches' cutoff, in our DFT code (111 atoms): 12,348 s on 16 vCPUs (Intel Xeon)."]}